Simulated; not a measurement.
{"formula": "Mo3CrB4", "space_group": "Amm2", "property": "plasma frequency and Fermi velocity", "method": {"name": "r²SCAN", "program": "The DFT code and BoltzTraP2 26.3.1", "known_error": "In our tests on 28 metals, its plasma frequencies missed the measured ones by 13% in the median and were mostly too high, most of all in the magnets Fe and FeSn, at 1.7 and 2.6 times the measured."}, "notes": ["BoltzTraP2 interpolated the bands from 1050 irreducible k-points. The sums over the Fermi surface are at 300 K, without spin–orbit coupling. The plasma frequency is Drude's, unscreened. All electrons are taken to have one mean free path λ, which isn't calculated. Correlations that make electrons heavier are left out.", "These are the figures of the magnetic order that is given, and can change much with that order.", "The remaining notes are on the crystal's structure and ground state.", "r²SCAN puts the magnetic metals Cr, Fe and Co too low in energy beside many of their compounds, so one that has been made can seem unstable, most of all where that element is among its competing phases.", "r²SCAN can give a metal moments that are too large, or that the real one lacks, and can choose the wrong order."], "caution": "The crystal's structure or ground state is in some doubt; see the notes after the results.", "values": {"plasma_frequency_eV": 4.31, "rms_fermi_velocity_1e5_m_per_s": 3.8, "resistivity_times_mean_free_path_1e-16_ohm_m2": 11.4, "lowest_plasma_frequency_eV": 4.1, "highest_plasma_frequency_eV": 4.51, "resistivity_times_mean_free_path_along_best_axis_1e-16_ohm_m2": 10.7, "resistivity_times_mean_free_path_along_worst_axis_1e-16_ohm_m2": 12.7, "spin_polarisation_of_current_percent": -33}, "structure": {"cell": {"a": 6.07, "b": 3.147, "c": 8.341}, "sites": [["Mo", "2a", 0, 0, 0], ["Mo", "4c", 0.254, 0, 0.2899], ["Cr", "2b", 0.5, 0, 0.0044], ["B", "2a", 0, 0, 0.7053], ["B", "2b", 0.5, 0, 0.7014], ["B", "4c", 0.2577, 0, 0.5803]], "relaxed_in": "r²SCAN", "starting_structure": "a calculated one, made by putting other elements into a structure from the Materials Project or the Crystallography Open Database and relaxing it with the learned potential PET-OMat"}, "ground_state": {"method": "r²SCAN", "program": "dft", "energy_above_hull_meV_per_atom": 27, "magnetic_order": "ferromagnetic"}, "notes_on_the_results": {"notes": ["The plasma frequency is 4.51 eV along c, 4.32 along a and 4.10 along b, with a root mean square of 4.31.", "The resistivity times λ is 10.7 × 10⁻¹⁶ Ω m² along c, 10.9 along a and 12.7 along b, with a harmonic mean of 11.4.", "The mean plasma frequency is 2.49 eV for the majority spin and 3.52 eV for the minority spin, which add in squares. In these sums the two spins have 0.27 and 0.22 states per eV and atom, with root-mean-square velocities of 2.97 and 4.61 × 10⁵ m/s. With one relaxation time, the current's spin polarisation is 33%, in favour of the minority spin.", "The remaining notes are on the crystal's structure and ground state.", "Another structure of this formula, one from OQMD in space group Imm2, lies 15 meV per atom below the crystal."]}, "run_times": {"this_property": ["r²SCAN single point with band energies, 6 runs (8 atoms, 1,176 k-points, spin-polarised): from 16 s (bands at 171 k-points) to 27 s (bands at 320 k-points) on 16 vCPUs, summing to 2.3 min.", "BoltzTraP2, band interpolation and Boltzmann transport, 3 runs (8 atoms, 12 bands): from 12 s (171 irreducible k-points) to 18 s (1,050 irreducible k-points) on 4 vCPUs (AMD EPYC), summing to 42 s.", "Together these used 40 vCPU-minutes."]}}